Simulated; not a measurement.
{"material": "amorphous SiO₂/largely crystalline HfO₂ with an oxide layer of 50% Dy and 50% Y", "family": "dipole layers between amorphous silica and largely crystalline hafnia", "design": {"dopant": "Dy", "codopant": "Y", "share": 50}, "added_cations_1e14_per_cm2": {"Dy": 3.63, "Y": 3.63}, "method": "Learned potentials made this structure. NEP89 quenched the two films, and PET-MAD relaxed them, and then, with every mass set to 25 u, melted the middle of the stack at 5000 K, held it at 3200 K for 4.5 ps, cooled it to 1400 K in 9 ps and then to 100 K, and relaxed it. r²SCAN in our DFT code at 500 eV (PAW, Γ point, dipole correction) then relaxed it for up to 12 steps, towards 0.12 eV/Å. Atoms tagged 0 stayed where the potentials put them, and those tagged 2 moved as one body. The undoped stacks' and crystalline oxides' values were calculated beforehand in our DFT code, with the same PAW files. A threshold shift is the vacuum step of a blank, which is the same stack with a layer of HfO₂, less this stack's. The learned potential is poor for open 4f shells, so it melted Y in place of Dy, and only the DFT relaxation tells the two apart. There Dy is trivalent, with its 4f electrons held in the core, so their levels are left out of the gap.", "check_against_measurements": "This method missed its check: for six elements, differences between mean shifts were 0.32 V off, where 0.25 was allowed and predicting no change gives 0.44. That supports a large change's direction, and not its size. The other quantities are unchecked. Measured with Dy alone, in other stacks: about −0.25 V from a 1 nm cap, of which an unknown share reached the interface (Van Elshocht et al., Journal of Vacuum Science and Technology B 27, 209, 2009). Measured with Y alone, in other stacks: −0.14 V for 0.1 nm of its oxide, and −0.22 V for 0.7 nm (Zheng et al., IEEE Transactions on Electron Devices, 2022).", "limits": "There is no silicon channel, gate metal or fixed charge, and the layer was put at the interface by hand. The potentials have no explicit long-range electrostatics. PET-MAD's energies favour large dipoles more than r²SCAN's do, so it probably exaggerates differences between layers. The slab's free faces can set its gap. The melt's height is fixed by an assumed volume for each oxide, which the added thickness mostly repeats.", "note": "This is one small glass. Its step scatters from glass to glass by 0.6 to 1.2 V, depending on the layer, so only the mean of many is a prediction. A state's shares are as our DFT code divides it among the atoms, and another division would give other shares.", "caution": "Some of these results are doubtful; see the notes after them.", "zero_of_the_shifts": "The blank only adds HfO₂ to HfO₂, which should shift nothing, yet its vacuum step lies 0.26 ± 0.05 V from that of the stack with no layer, for an unknown cause. So the zero of these shifts is unsure by about that much, and those from the blank were mostly more negative than the measured ones.", "threshold_shift_of_all_cells_V": {"mean": -0.301, "standard_error": 0.07, "cells": 128, "mean_from_the_stack_with_no_layer": -0.036}, "r2SCAN": {"vacuum_step_hafnia_less_silica_eV": -1.857, "slab_gap_eV": 3.625, "highest_filled_state_shares": {"O": 0.96, "Si": 0.03, "Hf": 0.0, "Y": 0.0, "Dy": 0.01}, "lowest_empty_state_shares": {"O": 0.41, "Si": 0.0, "Hf": 0.56, "Y": 0.0, "Dy": 0.02}, "threshold_shift_V": 0.249, "largest_force_left_eV_per_angstrom": 0.103, "dopants": {"Dy": {"effective_coordination_number": 4.75, "oxygen_bond_angstrom": 2.253, "share_of_its_oxygens_on_Si": 0.53, "share_of_its_oxygens_on_Hf": 0.53}, "Y": {"effective_coordination_number": 4.93, "oxygen_bond_angstrom": 2.273, "share_of_its_oxygens_on_Si": 0.75, "share_of_its_oxygens_on_Hf": 0.4}}, "Si_O_Si_bridges": 37, "oxygens_on_one_Si": 22, "O_O_bonds": 0}, "structure_from_the_learned_potentials": {"cell_angstrom": [10.5, 10.5, 29.0], "elements": "O O O Si O Si O Si O O O Si Si O Si O Si O O Si O O O Si Si O O O Si Si O Si O Si O Si O Si O Si O O Si O Si O O O O Si O O O O O O O O O O Si O Si O Si O O O O O Si O Hf Hf O Hf O O O O O O Hf O Hf Hf O Hf O Hf O O O O O Hf Hf Hf O O Hf O Hf O O O O Hf Hf O O O Hf O O O Hf O O Hf O O O Hf O O O O O O Hf O Hf O O O Hf O O Hf O O Hf O O O O Y Dy O O O O Y Dy Y Y O O O Dy O O Dy", "tags": "11101001101000111110100100000011100101010110010010110101001111001000111022211212212212111122111211121212112121212212112221222121211121221212122111111111111111111111", "positions_angstrom": [[2.315, 5.612, 9.721], [8.235, 1.824, 12.994], [4.858, 0.031, 9.733], [3.048, 6.274, 8.37], [5.625, 5.569, 9.714], [3.704, 4.766, 5.905], [3.866, 1.414, 7.415], [5.913, 9.557, 10.499], [9.085, 9.778, 12.314], [5.513, 8.206, 5.29], [6.625, 2.04, 15.113], [8.765, 9.824, 6.223], [5.03, 0.634, 8.232], [2.208, 0.648, 5.466], [1.656, 0.934, 13.816], [7.836, 4.966, 17.586], [5.598, 6.953, 8.922], [9.141, 0.176, 14.866], [8.699, 1.845, 9.649], [8.962, 6.721, 6.414], [4.166, 6.887, 11.74], [8.94, 5.704, 7.694], [10.147, 10.12, 5.378], [4.665, 8.077, 12.734], [7.987, 1.631, 8.209], [7.657, 6.452, 5.443], [0.04, 3.918, 8.851], [5.44, 9.821, 7.341], [5.764, 9.775, 5.734], [8.961, 4.293, 8.49], [3.368, 8.546, 13.53], [8.924, 6.118, 10.886], [1.732, 8.606, 9.941], [3.611, 1.467, 5.815], [2.461, 5.691, 5.302], [5.955, 7.11, 15.26], [8.666, 0.412, 7.413], [9.225, 0.561, 13.309], [1.766, 6.825, 7.549], [1.102, 9.846, 9.14], [6.324, 6.992, 7.488], [8.365, 4.878, 9.918], [1.042, 6.508, 14.882], [6.371, 1.542, 8.282], [6.106, 6.777, 5.882], [1.647, 0.789, 9.548], [8.414, 3.063, 7.56], [5.112, 5.533, 5.479], [1.422, 10.191, 14.873], [1.471, 6.856, 5.94], [6.144, 8.08, 9.912], [10.033, 9.943, 9.825], [4.819, 0.511, 5.138], [0.905, 6.978, 13.366], [8.879, 8.308, 6.819], [6.012, 3.441, 13.003], [3.632, 4.993, 7.525], [3.628, 3.132, 5.492], [1.918, 2.292, 14.688], [0.074, 5.883, 10.784], [8.846, 9.33, 10.739], [8.848, 7.722, 10.529], [1.202, 9.896, 5.885], [1.726, 8.403, 5.405], [7.286, 2.871, 13.873], [1.096, 9.805, 7.489], [4.09, 7.516, 8.568], [7.354, 10.024, 5.406], [7.438, 10.083, 10.43], [1.316, 3.55, 11.08], [0.959, 4.673, 10.044], [10.402, 6.494, 5.672], [4.114, 9.41, 23.428], [9.371, 9.406, 23.44], [5.261, 0.658, 23.862], [1.739, 3.492, 16.251], [1.469, 3.836, 20.228], [0.335, 2.406, 22.043], [6.033, 5.492, 15.585], [5.586, 5.909, 22.043], [5.257, 4.16, 23.857], [7.501, 7.483, 15.615], [4.11, 5.907, 23.427], [8.117, 2.406, 21.857], [5.724, 9.368, 19.641], [1.452, 0.658, 22.325], [4.165, 3.979, 19.389], [0.083, 3.524, 18.735], [5.778, 7.228, 13.609], [0.607, 6.656, 18.669], [0.338, 9.407, 22.045], [8.112, 5.909, 21.856], [6.332, 2.232, 17.947], [0.791, 4.963, 17.528], [1.88, 2.492, 18.098], [1.447, 7.656, 22.321], [4.7, 0.807, 17.32], [4.004, 6.072, 19.811], [9.741, 5.206, 19.542], [2.821, 0.662, 23.8], [7.805, 6.038, 19.453], [0.014, 7.652, 23.855], [2.951, 2.449, 19.753], [5.257, 7.658, 23.858], [4.114, 0.695, 19.395], [5.998, 9.92, 17.8], [8.075, 0.658, 23.818], [3.174, 9.077, 15.515], [4.112, 2.407, 23.43], [1.442, 0.506, 20.137], [2.86, 5.904, 21.838], [6.956, 4.224, 20.225], [1.448, 4.156, 22.322], [2.866, 9.418, 21.84], [1.273, 7.802, 20.262], [5.592, 9.41, 22.048], [7.314, 2.356, 19.714], [5.707, 6.064, 18.764], [2.817, 4.159, 23.796], [9.369, 2.403, 23.439], [0.332, 5.904, 22.04], [10.29, 2.816, 16.635], [8.072, 7.658, 23.813], [6.702, 4.158, 22.339], [0.014, 4.154, 23.857], [4.371, 0.3, 15.413], [2.864, 2.405, 21.839], [6.844, 0.495, 20.262], [2.818, 7.66, 23.79], [0.784, 8.79, 18.125], [2.413, 9.419, 19.345], [4.745, 7.883, 15.933], [9.366, 5.904, 23.439], [4.092, 8.236, 19.812], [8.071, 4.157, 23.813], [8.121, 9.415, 21.857], [8.255, 5.591, 15.763], [0.018, 0.655, 23.86], [9.048, 2.175, 18.93], [6.706, 0.659, 22.342], [9.114, 10.245, 17.565], [5.591, 2.408, 22.049], [6.702, 7.659, 22.34], [2.651, 6.355, 18.546], [0.256, 1.104, 12.907], [8.242, 4.003, 14.561], [6.909, 7.839, 20.204], [8.502, 1.573, 16.59], [9.567, 9.484, 19.495], [1.689, 7.705, 15.817], [3.943, 2.961, 16.391], [3.138, 9.883, 17.466], [9.13, 7.492, 18.737], [10.193, 9.041, 16.067], [4.318, 2.112, 14.234], [1.955, 7.271, 11.541], [5.992, 5.414, 11.814], [8.033, 5.907, 12.188], [5.392, 9.346, 12.023], [1.814, 5.107, 15.065], [0.136, 1.803, 10.543], [10.019, 6.585, 15.601], [2.998, 0.923, 12.96], [5.501, 4.302, 17.426]]}, "structure_after_r2SCAN": {"cell_angstrom": [10.5, 10.5, 29.0], "elements": "O O O Si O Si O Si O O O Si Si O Si O Si O O Si O O O Si Si O O O Si Si O Si O Si O Si O Si O Si O O Si O Si O O O O Si O O O O O O O O O O Si O Si O Si O O O O O Si O Hf Hf O Hf O O O O O O Hf O Hf Hf O Hf O Hf O O O O O Hf Hf Hf O O Hf O Hf O O O O Hf Hf O O O Hf O O O Hf O O Hf O O O Hf O O O O O O Hf O Hf O O O Hf O O Hf O O Hf O O O O Y Dy O O O O Y Dy Y Y O O O Dy O O Dy", "tags": "11101001101000111110100100000011100101010110010010110101001111001000111022211212212212111122111211121212112121212212112221222121211121221212122111111111111111111111", "positions_angstrom": [[2.306, 5.612, 9.711], [8.086, 1.703, 12.794], [4.839, 0.02, 9.72], [3.048, 6.274, 8.37], [5.624, 5.525, 9.652], [3.704, 4.766, 5.905], [3.866, 1.414, 7.415], [5.905, 9.536, 10.452], [8.986, 9.646, 12.244], [5.513, 8.206, 5.29], [6.458, 1.864, 14.899], [8.765, 9.824, 6.223], [5.03, 0.634, 8.232], [2.208, 0.648, 5.466], [1.531, 0.814, 13.633], [7.774, 4.928, 17.336], [5.587, 6.932, 8.908], [9.024, 0.152, 14.721], [8.688, 1.842, 9.65], [8.962, 6.721, 6.414], [4.169, 6.853, 11.622], [8.94, 5.704, 7.694], [10.147, 10.12, 5.378], [4.636, 8.053, 12.61], [7.987, 1.631, 8.209], [7.657, 6.452, 5.443], [0.04, 3.918, 8.851], [5.44, 9.821, 7.341], [5.764, 9.775, 5.734], [8.961, 4.293, 8.49], [3.285, 8.455, 13.372], [8.918, 6.09, 10.886], [1.73, 8.589, 9.913], [3.611, 1.467, 5.815], [2.461, 5.691, 5.302], [5.897, 7.095, 15.124], [8.666, 0.412, 7.413], [9.099, 0.481, 13.154], [1.766, 6.825, 7.549], [1.1, 9.834, 9.129], [6.324, 6.992, 7.488], [8.353, 4.858, 9.919], [0.933, 6.452, 14.734], [6.371, 1.542, 8.282], [6.106, 6.777, 5.882], [1.649, 0.774, 9.532], [8.414, 3.063, 7.56], [5.112, 5.533, 5.479], [1.288, 10.069, 14.675], [1.471, 6.856, 5.94], [6.128, 8.03, 9.936], [10.028, 9.911, 9.794], [4.819, 0.511, 5.138], [0.759, 7.037, 13.266], [8.879, 8.308, 6.819], [5.892, 3.346, 12.831], [3.632, 4.993, 7.525], [3.628, 3.132, 5.492], [1.826, 2.168, 14.5], [0.062, 5.858, 10.782], [8.818, 9.27, 10.648], [8.814, 7.663, 10.448], [1.202, 9.896, 5.885], [1.726, 8.403, 5.405], [7.138, 2.721, 13.695], [1.096, 9.805, 7.489], [4.09, 7.516, 8.568], [7.354, 10.024, 5.406], [7.427, 10.05, 10.314], [1.334, 3.544, 11.067], [0.964, 4.672, 10.041], [10.402, 6.494, 5.672], [4.033, 9.46, 23.15], [9.29, 9.455, 23.162], [5.179, 0.707, 23.584], [1.65, 3.435, 16.001], [1.402, 3.871, 19.963], [0.253, 2.455, 21.765], [5.953, 5.458, 15.344], [5.505, 5.958, 21.765], [5.176, 4.209, 23.579], [7.441, 7.439, 15.499], [4.029, 5.956, 23.149], [8.035, 2.455, 21.579], [5.682, 9.42, 19.346], [1.37, 0.707, 22.047], [4.093, 4.025, 19.114], [0.011, 3.556, 18.477], [5.766, 7.249, 13.483], [0.564, 6.684, 18.362], [0.256, 9.456, 21.767], [8.031, 5.958, 21.578], [6.288, 2.265, 17.69], [0.832, 4.957, 17.3], [1.785, 2.473, 17.854], [1.365, 7.705, 22.043], [4.603, 0.838, 17.012], [3.973, 6.145, 19.548], [9.693, 5.259, 19.251], [2.739, 0.711, 23.522], [7.746, 6.089, 19.16], [-0.068, 7.701, 23.577], [2.89, 2.498, 19.478], [5.175, 7.707, 23.58], [4.024, 0.74, 19.114], [5.936, 9.978, 17.519], [7.994, 0.707, 23.54], [3.057, 8.985, 15.36], [4.03, 2.456, 23.152], [1.332, 0.52, 19.883], [2.778, 5.953, 21.56], [6.883, 4.277, 19.952], [1.367, 4.205, 22.044], [2.784, 9.467, 21.562], [1.175, 7.846, 19.987], [5.51, 9.46, 21.77], [7.247, 2.408, 19.455], [5.654, 6.104, 18.47], [2.736, 4.208, 23.518], [9.287, 2.452, 23.162], [0.25, 5.954, 21.762], [10.195, 2.864, 16.405], [7.99, 7.707, 23.535], [6.621, 4.207, 22.061], [-0.068, 4.204, 23.579], [4.231, 0.212, 15.15], [2.783, 2.454, 21.561], [6.75, 0.554, 19.996], [2.736, 7.709, 23.512], [0.724, 8.86, 17.87], [2.351, 9.455, 19.102], [4.651, 7.82, 15.788], [9.285, 5.953, 23.161], [4.048, 8.286, 19.567], [7.989, 4.206, 23.535], [8.039, 9.464, 21.579], [8.161, 5.502, 15.503], [-0.063, 0.704, 23.582], [8.982, 2.205, 18.701], [6.625, 0.708, 22.064], [9.018, 10.265, 17.375], [5.51, 2.457, 21.771], [6.62, 7.708, 22.062], [2.616, 6.437, 18.306], [0.123, 1.04, 12.754], [8.109, 3.806, 14.434], [6.846, 7.878, 19.928], [8.388, 1.576, 16.398], [9.565, 9.513, 19.279], [1.584, 7.598, 15.729], [3.888, 2.859, 16.165], [3.073, 9.888, 17.231], [9.078, 7.534, 18.445], [10.019, 8.99, 15.893], [4.194, 1.996, 13.949], [1.949, 7.278, 11.517], [5.979, 5.361, 11.729], [8.032, 5.872, 12.198], [5.363, 9.357, 11.973], [1.714, 5.042, 14.796], [0.146, 1.816, 10.493], [9.923, 6.478, 15.461], [2.838, 0.793, 12.729], [5.429, 4.287, 17.191]]}, "notes_on_the_results": {"known_limit": "Where our DFT code holds a lanthanide's 4f shell in the core, it uses pslibrary's PAW files with an added f projector. That projector was set by agreement with VASP, so a repeat in VASP isn't wholly independent. "}, "run_times": ["melt and quench of 2 cells with the learned potential PET-MAD, 64 runs (164 atoms): 2,441 to 5,552 s each on 4 vCPUs (AMD EPYC, Intel Xeon).", "r²SCAN relaxation in our DFT code, 128 runs (164 atoms): 108 to 2,228 s each on 16 vCPUs (AMD EPYC, Intel Xeon).", "HSE06 single point in our DFT code, 4 runs (164 atoms): 458 to 1,429 s each on 16 vCPUs (AMD EPYC, Intel Xeon)."]}